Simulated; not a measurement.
{"layers_of": "chd", "formula": "C6H8", "series": "Only the coverage changes.", "abbreviations": {"chd": "1,3-cyclohexadiene, C6H8"}, "face": "Ru(10-15)", "about": "Part of a network of reactions for the thermal atomic layer deposition of Ru on itself. The slab was cut from the crystal at rev-vdW-DF2's lattice (a = 2.711, c = 4.276 Å), and is 7.2 Å thick, with its lowest 50% of atoms held. It has narrow (0001) terraces, between steps of both close-packed sorts. In rev-vdW-DF2's tests of this slab with Cl, CO and an adatom, a finer k-mesh than the energies' moved an energy of adsorption by up to 0.01 eV (0.6%), a wider cell (where the site was the same) by 0.01 eV (0.6%), and more held layers by 0.13 eV (7.0%), where the percentages are of those energies' mean size.", "method": "Plane-wave PAW DFT in our DFT code. rev-vdW-DF2 made the structures and vibrations, from starts that learned potentials proposed, and r²SCAN+rVV10, optB88-vdW and RPBE are single points on those structures. optB88-vdW is close kin to rev-vdW-DF2, so their agreement shows little. RPBE has no dispersion, so it binds large fragments too weakly, to the slab and to each other. A star marks what is adsorbed. Energies are electronic, with no zero-point energy unless they say so. PET-MAD ran with D3 dispersion. The slab is Ru100, with its lowest 50 atoms held, in a cell of 1.69 nm² by 25 Å, with a dipole correction. Its k-mesh is 2×2 shifted for structures and 2×2 shifted for energies, which are extrapolated from a Gaussian smearing of 0.2 eV. Each energy had a search for lower electronic states. rev-vdW-DF2's also tested for a magnet, and the other methods have spin only where it found one. Each layer is the lowest that was found with every copy whole and touching the slab, and with no atom of the slab over about 1.8 Å from its site. It has to repeat with the cell, so an order that doesn't fit is missed. Copies may not come within bonding distance, of about 1.25 single bonds, except by metal, Si or B atoms, or as bare P. Nothing here tests a layer against breaking up, or against a compound of the film. The cell holds only a few copies, and some counts can't pack evenly in it. So where the binding jumps, and by how much, depends on the cell as well as on the ligand. ", "known_errors": ["Against 9 binding energies of H, O and small molecules on Ru, Rh and Ir, derived from measurements, the mean absolute error was 0.33 eV (29% of the mean size) in rev-vdW-DF2, 0.49 (43%) in r²SCAN+rVV10, 0.33 (29%) in optB88-vdW and 0.29 (25%) in RPBE. In rev-vdW-DF2, all of them were too strong. RPBE's error is mostly that of NH₃ and two alkanes, which it binds too weakly or not at all. In rev-vdW-DF2, 7 differences between them of over 0.2 eV (0.61 on average) were 25% off, and 100% had the right sign. So rev-vdW-DF2 missed our pass mark (0.2 eV and 25%, with differences under 50% off and 85% right in sign). Trends between faces are barely tested. No measured case had a halogen, a precursor or a large ligand, or was on Mo or a compound.", "Against the 7 densest layers seen in vacuum on Ru and Rh, the mean absolute error was 0.10 of a layer (17% of the mean size) in rev-vdW-DF2, 0.14 (23%) in r²SCAN+rVV10, 0.10 (17%) in optB88-vdW and 0.08 (14%) in RPBE. Ours end where one more molecule binds by under 30 kT, partly at assumed temperatures, and Cl's and Br's were 56% and 31% too dense in rev-vdW-DF2, though slow sticking may limit the measured ones. Against 2 measured falls of binding with coverage on Ru, the mean absolute error was 0.18 eV (41% of the mean size) in rev-vdW-DF2, 0.15 (34%) in r²SCAN+rVV10, 0.18 (40%) in optB88-vdW and 0.07 (16%) in RPBE. So rev-vdW-DF2 met our pass mark (20% in the layers, and 0.2 eV and 50% in the falls). No measured case was of a large ligand, or on Mo or a compound.", "For 42 random fragments and faces, a search twice as long from another seed differed by 0.010 eV a copy on average over 216 counts (4% of their mean change with coverage), and 0.24 at worst, where no atom of the slab had moved by over 0.8 Å. Where one had, it was 0.037 eV a copy on average over 69 counts (11% of their mean change with coverage), and 0.23 at worst.", "In 54 random cases with no spin in the narrower cells, VASP's r²SCAN+rVV10 gave the changes in a copy's mean energy with coverage within 0.011 eV of this program's on average (2.4% of their mean size), and 0.05 eV at worst."], "search": "At each count the learned potential PET-MAD began 80 to 112 relaxations, of ordered and random arrangements and of changes to the lowest. Another learned potential also ranked the lowest, with short anneals. DFT relaxed up to 5 of each count, and a lower one may exist.", "reaction": "chd(g) → chd*", "how_to_read": "A further copy's energy is the mean for those added since the row before. Structures have z from the clean slab's highest atom, and leave out H. Distances between copies leave out H.", "clean_face_in_rev-vdW-DF2": {"sides_Å": [[14.21, 0.0], [-6.46, 11.91]], "repeats_of_its_smallest_cell": 5, "work_function_eV": 4.87, "highest_atoms_Å": "Ru 11.88 3.36 -2.30; Ru 13.17 0.98 -2.30; Ru 8.00 10.51 -2.30; Ru 9.29 8.12 -2.30; Ru 10.59 5.74 -2.30; Ru -1.70 11.42 -1.58; Ru -0.40 9.03 -1.58; Ru 0.89 6.65 -1.58; Ru 2.18 4.27 -1.59; Ru 3.47 1.89 -1.58; Ru 10.59 1.12 -1.50; Ru 5.42 10.65 -1.49; Ru 6.71 8.26 -1.49; Ru 8.00 5.88 -1.50; Ru 9.29 3.50 -1.49; Ru -3.00 9.17 -0.91; Ru -1.71 6.79 -0.91; Ru -0.42 4.40 -0.91; Ru 0.88 2.02 -0.91; Ru -4.29 11.55 -0.91; Ru 7.97 1.24 -0.76; Ru 2.80 10.77 -0.77; Ru 4.09 8.39 -0.77; Ru 5.38 6.01 -0.77; Ru 6.68 3.62 -0.77; Ru 12.59 2.20 -0.15; Ru 7.42 11.73 -0.15; Ru 8.71 9.35 -0.15; Ru 10.01 6.97 -0.15; Ru 11.30 4.59 -0.15; Ru 0.31 10.96 0.00; Ru 1.61 8.58 0.00; Ru 2.90 6.20 0.00; Ru 4.19 3.81 0.00; Ru 5.48 1.43 0.00"}, "layers": [{"copies": 1, "per_nm²": 0.6, "each_further_copy_eV": {"rev-vdW-DF2": -3.05, "r²SCAN+rVV10": -3.44, "optB88-vdW": -2.97, "RPBE": -1.61, "range": "1.83 eV, 66% of their mean size (0.47 eV without RPBE)", "signs": "agree"}, "in_rev-vdW-DF2": {"copies_by_their_bonds": {"C to 1 Ru (×4)": 1}, "bonds_to_the_slab_Å": {"C–Ru": "2.19 to 2.25"}, "mean_bader_charge_e": -0.25, "work_function_eV": 4.46, "largest_move_of_a_slab_atom_Å": 0.05, "structure_Å": "C 12.85 0.07 1.87; C 12.39 1.44 1.96; C 13.32 2.52 1.96; C 14.81 2.25 2.11; C 15.14 0.84 2.61; C 14.23 -0.23 2.04"}}, {"copies": 2, "per_nm²": 1.2, "each_further_copy_eV": {"rev-vdW-DF2": -2.88, "r²SCAN+rVV10": -3.25, "optB88-vdW": -2.83, "RPBE": -1.37, "range": "1.88 eV, 73% of their mean size (0.42 eV without RPBE)", "signs": "agree"}, "mean_of_all_copies_eV": {"rev-vdW-DF2": -2.96, "r²SCAN+rVV10": -3.34, "optB88-vdW": -2.9, "RPBE": -1.49}, "in_rev-vdW-DF2": {"copies_by_their_bonds": {"C to 1 Ru (×4)": 2}, "bonds_to_the_slab_Å": {"C–Ru": "2.17 to 2.29"}, "to_the_nearest_other_copy_Å": "3.54", "mean_bader_charge_e": -0.29, "work_function_eV": 4.21, "largest_move_of_a_slab_atom_Å": 0.09, "structure_Å": "C 10.80 6.89 1.97; C 11.35 5.55 2.02; C 10.50 4.41 1.98; C 8.99 4.54 2.11; C 8.49 5.96 2.45; C 9.39 7.08 1.97; C -1.72 1.28 1.96; C -1.24 -0.09 1.89; C 0.16 -0.34 2.01; C 1.06 0.74 2.56; C 0.68 2.15 2.09; C -0.81 2.38 1.96"}}, {"copies": 3, "per_nm²": 1.8, "each_further_copy_eV": {"rev-vdW-DF2": -2.66, "r²SCAN+rVV10": -2.99, "optB88-vdW": -2.62, "RPBE": -1.16, "range": "1.83 eV, 78% of their mean size (0.37 eV without RPBE)", "signs": "agree"}, "mean_of_all_copies_eV": {"rev-vdW-DF2": -2.86, "r²SCAN+rVV10": -3.22, "optB88-vdW": -2.81, "RPBE": -1.38}, "in_rev-vdW-DF2": {"copies_by_their_bonds": {"C to 1 Ru (×4)": 2, "C to 1 Ru (×4); H to 1 Ru": 1}, "bonds_to_the_slab_Å": {"C–Ru": "2.17 to 2.28", "H–Ru": "2.01"}, "to_the_nearest_other_copy_Å": "3.53 to 4.26", "mean_bader_charge_e": -0.33, "work_function_eV": 3.94, "largest_move_of_a_slab_atom_Å": 0.12, "structure_Å": "C 10.80 6.88 1.97; C 11.35 5.53 2.03; C 10.50 4.40 1.98; C 8.99 4.53 2.11; C 8.49 5.94 2.45; C 9.39 7.06 1.98; C -1.72 1.26 1.96; C -1.23 -0.10 1.89; C 0.18 -0.35 2.01; C 1.06 0.74 2.57; C 0.67 2.15 2.10; C -0.82 2.37 1.97; C 2.23 6.56 2.14; C 1.33 7.69 2.07; C 1.84 9.02 2.19; C 3.26 9.20 2.69; C 4.23 8.13 2.16; C 3.64 6.73 2.09"}}, {"copies": 4, "per_nm²": 2.4, "each_further_copy_eV": {"rev-vdW-DF2": -2.28, "r²SCAN+rVV10": -2.59, "optB88-vdW": -2.26, "RPBE": -0.59, "range": "2.00 eV, 104% of their mean size (0.33 eV without RPBE)", "signs": "agree"}, "mean_of_all_copies_eV": {"rev-vdW-DF2": -2.72, "r²SCAN+rVV10": -3.07, "optB88-vdW": -2.67, "RPBE": -1.18}, "in_rev-vdW-DF2": {"copies_by_their_bonds": {"C to 1 Ru (×4)": 3, "C to 1 Ru (×3); C to 2 Ru": 1}, "bonds_to_the_slab_Å": {"C–Ru": "2.15 to 2.53"}, "to_the_nearest_other_copy_Å": "3.34 to 3.47", "mean_bader_charge_e": -0.35, "work_function_eV": 3.78, "largest_move_of_a_slab_atom_Å": 0.15, "structure_Å": "C 10.01 9.22 1.81; C 10.35 7.81 1.93; C 9.31 6.83 2.01; C 7.87 7.24 2.30; C 7.77 8.69 2.81; C 8.67 9.65 2.07; C -3.10 3.53 1.92; C -2.61 2.17 1.84; C -1.21 1.92 2.01; C -0.35 2.99 2.65; C -0.72 4.42 2.22; C -2.21 4.64 2.01; C 5.05 1.26 2.19; C 4.04 2.26 1.97; C 4.33 3.66 2.20; C 5.64 3.95 2.89; C 6.81 3.11 2.36; C 6.42 1.66 2.11; C 2.17 6.67 2.12; C 1.21 7.75 2.05; C 1.66 9.11 2.16; C 3.06 9.36 2.67; C 4.08 8.34 2.17; C 3.57 6.92 2.08"}}, {"copies": 5, "per_nm²": 3.0, "each_further_copy_eV": {"rev-vdW-DF2": -0.3, "r²SCAN+rVV10": -0.6, "optB88-vdW": -0.21, "RPBE": 2.04, "range": "2.64 eV, 335% of their mean size (0.39 eV without RPBE)", "signs": "differ, but only by RPBE's"}, "mean_of_all_copies_eV": {"rev-vdW-DF2": -2.23, "r²SCAN+rVV10": -2.57, "optB88-vdW": -2.18, "RPBE": -0.54}, "in_rev-vdW-DF2": {"copies_by_their_bonds": {"C to 1 Ru (×4)": 3, "C to 1 Ru; C to 2 Ru": 1, "C to 1 Ru (×3); C to 2 Ru; H to 1 Ru": 1}, "bonds_to_the_slab_Å": {"C–Ru": "2.14 to 2.53", "H–Ru": "1.93"}, "to_the_nearest_other_copy_Å": "3.21 to 3.87", "mean_bader_charge_e": -0.4, "work_function_eV": 3.64, "largest_move_of_a_slab_atom_Å": 0.15, "structure_Å": "C 6.07 -0.56 2.13; C 5.17 0.58 2.07; C 5.68 1.91 2.19; C 7.09 2.08 2.70; C 8.07 1.02 2.18; C 7.48 -0.38 2.09; C 2.00 4.95 2.94; C 1.49 5.55 1.71; C 1.19 6.97 1.68; C 1.36 7.78 2.97; C 1.25 6.93 4.25; C 1.90 5.59 4.13; C 6.72 8.12 0.66; C 5.56 8.97 0.95; C 4.40 8.48 1.58; C 4.45 7.17 2.34; C 5.81 6.50 2.34; C 6.50 6.67 0.99; C -4.24 5.33 1.86; C -4.61 6.71 2.01; C -3.60 7.71 1.97; C -2.16 7.37 2.28; C -1.98 5.93 2.77; C -2.88 4.92 2.08; C 12.57 0.36 1.85; C 13.74 -0.42 2.07; C 15.00 0.23 1.90; C 15.14 1.71 2.24; C 13.83 2.32 2.75; C 12.60 1.80 2.01"}}, {"copies": 6, "per_nm²": 3.5, "each_further_copy_eV": {"rev-vdW-DF2": 0.88, "r²SCAN+rVV10": 0.64, "optB88-vdW": 1.09, "RPBE": 3.2, "range": "2.56 eV, 176% of their mean size (0.45 eV without RPBE)", "signs": "agree"}, "mean_of_all_copies_eV": {"rev-vdW-DF2": -1.71, "r²SCAN+rVV10": -2.04, "optB88-vdW": -1.63, "RPBE": 0.08}, "in_rev-vdW-DF2": {"copies_by_their_bonds": {"C to 1 Ru (×4)": 1, "C to 1 Ru (×3); C to 2 Ru; H to 1 Ru": 1, "C to 1 Ru; C to 2 Ru; H to 1 Ru": 1, "C to 1 Ru (×4); H to 1 Ru": 1, "C to 1 Ru (×3); C to 2 Ru": 1, "C to 1 Ru; C to 2 Ru": 1}, "bonds_to_the_slab_Å": {"C–Ru": "2.12 to 2.44", "H–Ru": "1.89 to 1.96"}, "to_the_nearest_other_copy_Å": "3.08 to 3.33", "mean_bader_charge_e": -0.44, "work_function_eV": 3.5, "largest_move_of_a_slab_atom_Å": 0.24, "structure_Å": "C 11.65 6.45 1.67; C 11.96 5.07 1.92; C 10.88 4.16 2.09; C 9.52 4.65 2.58; C 9.55 6.12 2.99; C 10.36 6.98 2.04; C 10.75 -0.27 0.64; C 10.60 1.19 0.60; C 9.26 1.68 1.01; C 8.67 1.08 2.29; C 9.33 -0.22 2.68; C 9.87 -1.00 1.50; C 3.16 2.66 2.65; C 4.42 2.77 1.88; C 5.52 1.89 2.21; C 5.17 0.75 3.15; C 4.30 1.22 4.32; C 3.11 1.98 3.81; C 6.75 7.87 0.68; C 5.52 8.56 1.07; C 4.40 7.85 1.59; C 4.54 6.50 2.25; C 6.00 6.06 2.26; C 6.69 6.40 0.94; C -5.79 12.53 1.79; C -4.77 11.59 1.41; C -4.83 10.21 1.86; C -5.67 10.03 3.13; C -7.03 10.74 3.08; C -7.03 12.00 2.24; C 0.29 9.58 1.84; C -1.07 9.41 2.37; C -1.31 8.64 3.45; C -0.26 7.74 4.03; C 0.75 7.34 2.94; C 1.28 8.58 2.23"}}, {"copies": 7, "per_nm²": 4.1, "each_further_copy_eV": {"rev-vdW-DF2": 1.1, "r²SCAN+rVV10": 0.91, "optB88-vdW": 1.04, "RPBE": 3.29, "range": "2.38 eV, 150% of their mean size (0.19 eV without RPBE)", "signs": "agree"}, "mean_of_all_copies_eV": {"rev-vdW-DF2": -1.31, "r²SCAN+rVV10": -1.62, "optB88-vdW": -1.25, "RPBE": 0.54}, "in_rev-vdW-DF2": {"copies_by_their_bonds": {"C to 1 Ru (×4)": 2, "C to 1 Ru (×2)": 2, "C to 1 Ru; C to 2 Ru (×3); H to 1 Ru (×3)": 1, "C to 1 Ru (×3); C to 2 Ru": 1, "C to 2 Ru (×2); H to 1 Ru (×2)": 1}, "bonds_to_the_slab_Å": {"C–Ru": "2.14 to 2.54", "H–Ru": "1.90 to 1.96"}, "to_the_nearest_other_copy_Å": "3.14 to 3.25", "mean_bader_charge_e": -0.41, "work_function_eV": 3.54, "largest_move_of_a_slab_atom_Å": 0.27, "structure_Å": "C 6.59 8.78 0.55; C 5.87 10.08 0.52; C 4.48 9.89 1.01; C 4.49 9.28 2.41; C 5.04 7.86 2.32; C 5.62 7.67 0.92; C 2.81 2.55 1.55; C 2.34 3.87 1.64; C 3.29 4.89 1.98; C 4.33 4.64 3.06; C 4.45 3.14 3.30; C 4.16 2.36 2.01; C -5.38 10.78 1.76; C -5.62 10.29 3.13; C -4.60 10.23 4.01; C -3.21 10.64 3.62; C -2.90 10.30 2.15; C -4.03 10.79 1.25; C 8.99 0.70 1.26; C 8.28 -0.51 1.66; C 6.96 -0.36 2.20; C 6.79 0.87 3.07; C 7.31 2.17 2.44; C 8.40 1.96 1.41; C 1.29 8.32 2.49; C 1.89 7.54 3.59; C 1.24 6.50 4.14; C -0.03 5.98 3.54; C -0.03 6.31 2.04; C 0.17 7.79 1.80; C -2.38 0.79 2.96; C -2.18 1.98 2.12; C -0.94 2.66 2.19; C 0.12 2.10 3.13; C -0.50 1.52 4.40; C -1.63 0.59 4.06; C 11.01 6.55 1.99; C 9.80 7.26 2.11; C 8.62 6.55 1.78; C 8.47 5.12 2.21; C 9.76 4.60 2.82; C 10.99 5.09 2.05"}}], "denser_layers": "The search stopped once further copies bound over 3.5 eV more weakly than a lone one on PET-MAD. Beyond 5 in the cell further copies are unbound against chd(g) in every method, so those rows are forced packings. A real layer may saturate well before that.", "lower_structures": ["In rev-vdW-DF2, with 7 in the cell, a start in which a copy rose out of contact with the slab ended 0.30 eV a cell lower, so that layer is at best metastable."], "whether_the_methods_agree_on_further_copies": {"margin_eV": 0.05, "on_each_member's_sign": {"agree": 6, "disagree": 1}, "on_each_pair's_order": {"agree": 20, "disagree": 0, "too_close_to_tell": 1}}, "run_times": ["a search for a fragment's layers with the learned potential PET-MAD (198 atoms): 7,000 s on 16 vCPUs (AMD EPYC).", "anneals by molecular dynamics, and relaxations with a learned potential, and not DFT, 7 runs (114 to 198 atoms): 58 to 116 s each on one shared H100.", "relaxations with a learned potential, and not DFT, 7 runs (114 to 198 atoms): 2 to 4 s each on one shared H100.", "rev-vdW-DF2 relaxation of a slab in our DFT code, 31 runs (100 to 198 atoms): 60 to 1,843 s each on 16 vCPUs (AMD EPYC, Intel Xeon).", "rev-vdW-DF2 single point on a slab in our DFT code, with a search for lower electronic states, 9 runs (100 to 198 atoms): 44 to 1,379 s each on 16 vCPUs (AMD EPYC, Intel Xeon).", "r²SCAN+rVV10 single point on a slab in our DFT code, with a search for lower electronic states, 8 runs (100 to 198 atoms): 226 to 587 s each on 16 vCPUs (AMD EPYC, Intel Xeon).", "optB88-vdW single point on a slab in our DFT code, with a search for lower electronic states, 8 runs (100 to 198 atoms): 54 to 113 s each on 16 vCPUs (AMD EPYC, Intel Xeon).", "RPBE single point on a slab in our DFT code, with a search for lower electronic states, 8 runs (100 to 198 atoms): 50 to 86 s each on 16 vCPUs (AMD EPYC, Intel Xeon)."]}